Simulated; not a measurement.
{"material": "amorphous Sn₇₁In₂₀Ga₉ oxide", "nominal_atomic_percent": {"Ga": 3.15, "In": 7.01, "O": 64.97, "Sn": 24.87}, "how_its_cells_were_made": "The learned potential PET-MAD-S 1.6 cooled 6 melts of about 100 atoms (starting temperature 3400 to 3800 K) at 75 to 84 K/ps, with its pressure corrected to DFT's, to 45% of their starting temperature, and then to 300 K in a few ps. VASP, in r²SCAN+rVV10 without spin, then relaxed each glass's atoms and volume at 0 K. Springs kept the hot anions from pairing. So fast a quench leaves more disorder than a real glass has, and the composition may really crystallise or unmix.", "cell": "Number 1 of 6. One cell's values scatter about the glass's.", "atoms_in_the_cell": {"Ga": 3, "In": 7, "O": 65, "Sn": 25}, "structure": {"method": "A learned potential's quench, last relaxed in r²SCAN+rVV10 by our DFT code.", "cubic_cell_side_angstrom": 10.767, "positions_angstrom": {"Ga": [[10.7, 6.61, 3.49], [7.86, 7.43, 4.34], [8.02, 6.51, 1.02]], "In": [[6.0, 1.19, 9.41], [8.48, 1.43, 6.39], [6.09, 8.96, 7.6], [10.7, 2.56, 8.56], [5.5, 3.88, 0.67], [10.27, 8.7, 1.46], [8.45, 1.33, 3.2]], "O": [[3.14, 3.39, 4.32], [6.91, 3.03, 10.14], [0.88, 7.23, 1.86], [1.72, 1.69, 2.71], [9.48, 0.9, 8.32], [5.58, 8.82, 10.02], [0.38, 7.15, 7.55], [4.41, 6.54, 4.9], [3.32, 8.47, 3.59], [9.23, 3.47, 7.22], [4.09, 0.74, 10.45], [8.95, 8.78, 5.11], [2.82, 8.56, 6.72], [9.83, 2.23, 1.78], [1.24, 4.22, 0.97], [9.6, 6.19, 5.28], [1.69, 5.53, 5.6], [8.63, 3.23, 4.42], [0.69, 2.95, 5.72], [2.72, 8.59, 9.59], [3.8, 7.61, 0.98], [6.66, 4.53, 7.38], [1.16, 1.7, 10.2], [1.59, 6.04, 9.72], [4.91, 10.58, 8.06], [5.57, 5.09, 2.49], [4.18, 4.61, 6.79], [5.13, 9.59, 5.67], [5.11, 9.9, 1.75], [9.76, 6.09, 0.42], [6.55, 2.52, 2.46], [7.41, 0.01, 10.34], [0.3, 10.11, 2.94], [7.0, 5.68, 10.23], [6.27, 8.14, 3.63], [8.2, 4.76, 1.89], [9.67, 3.84, 9.91], [10.01, 10.56, 0.5], [1.87, 3.17, 8.13], [7.01, 0.83, 4.75], [8.49, 8.37, 0.3], [6.83, 1.75, 7.52], [2.92, 5.69, 2.62], [7.15, 7.52, 6.34], [3.73, 1.87, 6.36], [9.73, 0.82, 4.89], [2.15, 0.16, 7.97], [10.64, 9.53, 6.94], [8.89, 6.14, 8.3], [1.96, 10.56, 5.09], [9.02, 7.26, 2.79], [4.26, 0.51, 3.76], [0.76, 7.93, 4.55], [5.8, 3.32, 4.94], [4.58, 2.72, 8.86], [4.13, 5.3, 10.63], [10.67, 8.64, 9.63], [6.32, 7.3, 1.27], [8.17, 9.04, 8.1], [0.12, 4.71, 3.31], [5.21, 7.04, 8.06], [7.66, 10.23, 2.55], [7.04, 5.76, 4.71], [2.17, 10.22, 1.23], [3.89, 2.99, 1.77]], "Sn": [[2.88, 1.69, 9.12], [5.37, 2.96, 6.94], [2.5, 10.32, 3.2], [2.12, 3.76, 2.7], [7.1, 4.22, 3.53], [5.99, 10.1, 3.91], [2.31, 6.2, 0.75], [4.73, 6.95, 2.83], [7.94, 4.36, 8.91], [9.13, 10.08, 9.5], [10.53, 6.54, 9.39], [2.45, 3.75, 6.22], [10.08, 4.27, 5.38], [9.99, 4.16, 1.19], [2.55, 7.29, 5.2], [5.29, 6.81, 10.08], [0.63, 0.99, 1.22], [6.84, 9.35, 0.91], [9.24, 7.71, 6.86], [3.78, 9.58, 0.15], [10.72, 9.87, 4.97], [5.72, 6.01, 6.35], [4.74, 2.41, 3.5], [3.57, 10.59, 6.48], [1.41, 8.92, 8.16]]}}, "density": {"method": "The volume that VASP's r²SCAN+rVV10 gave after the learned potential's quench.", "known_error": "It was 4% from the measured density (root mean square) in 45 oxide glasses and dense films.", "g_per_cm3": 6.68}, "thermal_conductivity": {"method": "Calculated by the harmonic theory of Allen and Feldman, in r²SCAN+rVV10 without spin, by our plane-wave PAW DFT code. That relaxed the cell's atoms again at its volume, to 0.003 eV/Å, and found its force constants by perturbation theory, at 500 eV and Γ. They were interpolated to 4×4×4 wavevectors, with the long-ranged forces of the Born charges. A mode's diffusivity sums its couplings to the others by the heat flux, and we gave that sum's delta function a Gaussian's standard deviation of 1.1 meV, which is four spacings of the lower half of the modes. The modes have Bose–Einstein statistics, and the structure is frozen at every temperature. Anharmonicity, the long free paths of sound waves, any electrons' heat and a film's interfaces are left out.", "known_error": "It usually reads low, and it failed its check on films. For about 55 bulk oxide glasses at room temperature, it gave a median 0.8 of the measured value, and 0.65 to 1.1 for eight in ten. About a quarter of those were measured as diffusivities, which we multiplied by our own heat capacities. For 19 oxide and nitride films the median was 0.8 too, but that range was 0.5 to 1.6, and it predicted the changes between one laboratory's films no better than assuming none. In–Zn and In–Ga–Zn oxides read 0.45 to 0.75, and no oxide of Hf or Zr could be checked. Other temperatures are nearly unchecked, and the cold values can be much lower still, as Si₃N₄'s was at 100 K.", "at_300_k_w_per_m_k": 0.834, "along_x_y_and_z_at_300_k_w_per_m_k": [0.915, 0.78, 0.806], "by_temperature_w_per_m_k": {"100 K": 0.445, "150 K": 0.597, "200 K": 0.704, "250 K": 0.78, "300 K": 0.834, "400 K": 0.899, "500 K": 0.936, "600 K": 0.957}}, "dielectric_response": {"method": "Perturbation theory in r²SCAN+rVV10 by our DFT code, on a shifted 2×2×2 mesh, with the ions' part from the harmonic modes at Γ. One soft mode can dominate that part in a cell.", "known_error": "These weren't themselves checked against measurements. In 356 oxide cells both constants were a median 2% above those of a method in VASP, whose static constant erred by about 25% against measured oxides. That one was 1.6 to 1.8 times too high for five of nine films with much La or Zr, and only 0.4 to 0.6 of the four highest measured constants, those of Nb₂O₅, SrTa₂O₆, LaLuO₃ and a bismuth borate.", "electronic_dielectric_constant": 4.33, "static_dielectric_constant": 17.7, "mean_born_charges_e": {"Ga": 3.18, "In": 3.38, "O": -2.1, "Sn": 4.14}}, "run_times": ["r²SCAN+rVV10 relaxation, perturbation theory with a field and Allen–Feldman sums in our DFT code (100 atoms): 755 s on 16 vCPUs (AMD EPYC)."]}